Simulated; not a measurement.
{"formula": "C12H20CoN2O12", "space_group": "P-1", "property": "magnetic ground state among collinear orders", "method": {"name": "r²SCAN+U+rVV10 (U = 2.3 eV on Co)", "program": "dft", "known_error": "On oxides and halides with a U in our tests, it told rightly whether a magnet has a net moment or is an antiferromagnet in 158 of 184, missed measured ordered moments by 0.3 μB on average, and gave an order to 10 of 11 that really have none. Its competing phases and elements may have used any of our builds. Put on one zero, their energies agreed within 0.13 meV per atom in nine of ten, but about one magnetic run in fifty ended in another state."}, "notes": ["The moments are spins alone, and a site's is that within a sphere whose radius is about 0.4 of its atom's shortest bond.", "In our tests on oxides, the gap in r²SCAN with a U missed measured ones by 0.5 eV on average, and was about as often too wide as too narrow.", "With a U, an order of the d orbitals can distort a crystal far more than it really does."], "caution": "Some of these results are doubtful; see the notes after them.", "structure": {"cell": {"a": 7.256, "b": 7.52, "c": 7.802, "alpha": 100.21, "beta": 102.99, "gamma": 94.92}, "sites": [["N", "2i", 0.381, 0.2946, 0.7703], ["H", "2i", 0.0428, 0.926, 0.3321], ["H", "2i", 0.0678, 0.3737, 0.1105], ["H", "2i", 0.0821, 0.6786, 0.0816], ["H", "2i", 0.084, 0.9135, 0.6579], ["H", "2i", 0.2199, 0.696, 0.7679], ["H", "2i", 0.2952, 0.2911, 0.3318], ["H", "2i", 0.3292, 0.4871, 0.972], ["H", "2i", 0.3516, 0.1173, 0.0292], ["H", "2i", 0.3738, 0.9544, 0.1281], ["H", "2i", 0.4083, 0.1029, 0.5572], ["Co", "1a", 0, 0, 0], ["C", "2i", 0.1936, 0.6382, 0.4036], ["C", "2i", 0.2511, 0.5139, 0.531], ["C", "2i", 0.2596, 0.5667, 0.713], ["C", "2i", 0.3014, 0.343, 0.4717], ["C", "2i", 0.3205, 0.4545, 0.8298], ["C", "2i", 0.3656, 0.2359, 0.5924], ["O", "2i", 0.0168, 0.727, 0.9766], ["O", "2i", 0.0352, 0.9997, 0.7404], ["O", "2i", 0.1587, 0.7941, 0.4664], ["O", "2i", 0.1873, 0.5787, 0.2399], ["O", "2i", 0.2981, 0.0549, 0.1119], ["O", "2i", 0.4582, 0.1998, 0.8849]], "relaxed_in": "r²SCAN+U+rVV10 (U = 2.3 eV on Co)", "starting_structure": "a measured one from the Crystallography Open Database"}, "values": {"magnetic_order": "antiferromagnetic", "kind_of_order_is_decided_in_this_method": false, "net_moment_μB_per_formula_unit": 0.0, "site_moments_μB": {"Co": [2.64, -2.64]}, "list_of_orders": [{"order": "the ground state's order (spins opposed in all of the Co–Co pairs at 7.26 Å, all at 7.52 Å and all at 7.80 Å)", "energy_meV_per_magnetic_atom": -0.1}, {"order": "spins opposed in none of the Co–Co pairs at 7.26 Å, none at 7.52 Å and all at 7.80 Å", "energy_meV_per_magnetic_atom": 0.0}, {"order": "spins opposed in none of the Co–Co pairs at 7.26 Å, all at 7.52 Å and none at 7.80 Å", "energy_meV_per_magnetic_atom": 0.0}, {"order": "parallel spins", "energy_meV_per_magnetic_atom": 0}]}, "ground_state": {"method": "r²SCAN+U+rVV10", "program": "dft", "energy_above_hull_meV_per_atom": 198}, "notes_on_the_results": {"notes": ["By their coarse meshes of k-points, the list's energies can be several meV off.", "Its volume ends 6% smaller than in the measured structure from which it began. The calculation leaves out thermal and zero-point expansion.", "The crystal's relaxation began in space group C2/m with 47 atoms in the primitive cell, and didn't keep that symmetry.", "The magnetic order is undecided, since the orders that were compared may have ended in different structures or states. The values are for the one that ends lowest. Spins are opposed in all of the Co–Co pairs at 7.26 Å and in all at 7.52 Å. The spins form alternating (1 1 −1) layers, 4.7 Å apart. With its spins parallel, the net moment is 3.00 μB per formula unit, which counts the spin outside the spheres too.", "This is the lowest state found from 18 collinear starts. The list's distances and energies, per Co, are from rougher runs with fewer k-points, on one structure close to the final one. With the two compared states relaxed and with the full k-points, this state lies 10.2 meV per Co below parallel spins. The list leaves out further states, from 0.0 up.", "The spins lie far apart for so large a coupling. So the final difference probably comes from a distortion or a state that only one of the orders reached.", "The electrons with a U may settle in several states, and this is the lowest that a search found in this cell. The orbitals with a U have less symmetry than the starting structure, and the atoms were free to follow."]}}